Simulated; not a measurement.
{"formula": "InGa7Sb8", "space_group": "F-43m", "property": "surface energy and band edges", "of": {"face": "(1 1 1)", "terminations": ["half a plane of Ga, with Sb at 0.80 Å beneath it as cut", "half a plane of Ga, with 4 Sb at 2.64 Å beneath it as cut"]}, "method": {"name": "r²SCAN+rVV10 on a slab", "program": "dft"}, "notes": ["The cut leaves half of one plane on each side, and a face that ends in a whole plane can have very different values.", "The cut breaks 12.2 Ga–Sb (2.64 to 2.67 Å) bonds per nm², for the two new faces together.", "The slab's two sides differ, so its energy and stress are their means, and any pair of numbers is in the order of the terminations.", "The slab is bare and stoichiometric. A learned potential (PET-OMat) chose its cut.", "The values leave out spin–orbit coupling.", "The remaining notes are on the crystal's structure and ground state.", "With spin–orbit coupling a gap in r²SCAN+rVV10 is usually too narrow, so it needn't be nearer the real one than the gap without."], "caution": "Some of these results are doubtful; see the notes after them.", "values": {"mean_surface_energy_J_per_m2": null, "ionisation_energy_eV": null, "electron_affinity_eV": null}, "structure": {"cell": {"a": 12.317}, "sites": [["In", "4a", 0, 0, 0], ["Ga", "4b", 0.5, 0.5, 0.5], ["Ga", "24g", 0.0002, 0.25, 0.25], ["Sb", "16e", 0.375, 0.375, 0.375], ["Sb", "16e", 0.8707, 0.8707, 0.8707]], "relaxed_in": "r²SCAN+rVV10", "starting_structure": "an ordered model of a disordered alloy, made by putting other elements into a structure from the Materials Project or the Crystallography Open Database and relaxing it with the learned potential PET-OMat", "slab": {"atoms": 48, "thickness_A": 21.3, "surface_cell": {"a": 8.71, "b": 8.71, "gamma": 120.0}}}, "ground_state": {"method": "r²SCAN+rVV10", "program": "dft", "energy_above_hull_meV_per_atom": 10, "magnetic_order": "none"}, "notes_on_the_results": {"notes": ["As cut, the slab seems to have an electric field inside, from a polar cut or from charge that passes between its sides, and it wasn't relaxed. Another termination of this face needn't have one. Such a field tilts a slab's levels, and makes its energy depend on its thickness. So its figures are unreliable, and none is given as a value.", "The remaining notes are on the crystal's structure and ground state.", "In r²SCAN+rVV10, a gap as narrow as this crystal's is often half the real one, or less."], "on_the_method": {"known_error": "None applies, since it gives no value."}}, "run_times": {"this_property": ["The learned potential PET-OMat, first guess at the structure, which DFT may not use (16 atoms): 8 s on 4 vCPUs (AMD EPYC).", "The learned potential PET-OMat, screening and relaxations of candidate slabs, 4 runs (at most 128 atoms): from 40 s (1 face) to 3.6 min (7 faces) on 16 vCPUs, summing to 7.2 min.", "r²SCAN+rVV10 single point, 14 runs: from 18 s (32 atoms, 16 k-points, cell with vacuum) to 6.4 min (80 atoms, 28 k-points, cell with vacuum) on 16 vCPUs (AMD EPYC), summing to 27 min.", "r²SCAN+rVV10 single point, 5 runs: from 31 s (32 atoms, 4 k-points, cell with vacuum) to 57 s (16 atoms, 80 k-points) on 4 vCPUs (AMD EPYC), summing to 3.6 min.", "r²SCAN+rVV10 relaxation in a fixed cell, 4 runs (cell with vacuum): from 23 s (48 atoms, 9 k-points, 5 steps) to 2.2 min (80 atoms, 6 k-points, 6 steps) on 16 vCPUs (AMD EPYC), summing to 3.9 min.", "r²SCAN+rVV10 single point with band energies, 2 runs (cell with vacuum): 39 s (48 atoms, 16 k-points, bands at 11 k-points) and 3.8 min (80 atoms, 12 k-points, bands at 14 k-points) on 16 vCPUs (AMD EPYC).", "r²SCAN+rVV10 single point with band energies, 2 runs (16 atoms, bands at 1 k-point): 11 s (3×3×3 k-mesh) and 15 s (4×4×4 k-mesh) on 4 vCPUs (AMD EPYC).", "HSE06 single point (16 atoms, 3×3×3 k-mesh): 22 s on 16 vCPUs (AMD EPYC).", "HSE06 single point with band energies (16 atoms, 3×3×3 k-mesh, bands at 2 k-points): 44 s on 16 vCPUs (AMD EPYC).", "HSE06 single point (48 atoms, 4 k-points, cell with vacuum): 22 min on 32 vCPUs (AMD EPYC).", "HSE06 single point (32 atoms, 4 k-points, cell with vacuum): 12 min on 16 vCPUs (AMD EPYC).", "Together these used 27 vCPU-hours.", "These runs were for 5 cuts of its faces together."]}}